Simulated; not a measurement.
{"formula": "Y3ScGa12", "space_group": "P4/mmm", "property": "electric field gradients and quadrupole couplings", "method": {"name": "r²SCAN", "program": "dft", "known_error": "In our tests on 74 crystals, 83 quadrupole couplings of various elements lay typically 10% from the measured ones, and within 25% four times in five, though small ones can be far off."}, "notes": ["The gradients are for atoms at rest. Vzz is the tensor's principal value of largest size. A coupling is the size of eQVzz/h, for the isotope's tabulated quadrupole moment Q (Stone, IAEA, INDC(NDS)-0833, 2021). A site's number counts its element's sites in the structure's order."], "caution": "Some of these results are doubtful; see the notes after them.", "values": {"sites": {"Y1": {"Vzz_1e21_V_per_m2": 0.58, "asymmetry": 0.0}, "Y2": {"Vzz_1e21_V_per_m2": 0.83, "asymmetry": 0.0}, "Sc": {"Vzz_1e21_V_per_m2": -0.94, "asymmetry": 0.0, "isotope": "45Sc", "quadrupole_coupling_size_MHz": 5.01, "highest_NQR_line_MHz": 1.07}, "Ga1": {"Vzz_1e21_V_per_m2": 7.68, "asymmetry": 0.0, "Vzz_axis": "along c", "isotope": "69Ga", "quadrupole_coupling_size_MHz": 31.8, "highest_NQR_line_MHz": 15.9}, "Ga2": {"Vzz_1e21_V_per_m2": 5.91, "asymmetry": 0.0, "Vzz_axis": "along c", "isotope": "69Ga", "quadrupole_coupling_size_MHz": 24.4, "highest_NQR_line_MHz": 12.2}, "Ga3": {"Vzz_1e21_V_per_m2": 7.46, "asymmetry": 0.0, "Vzz_axis": "along c", "isotope": "69Ga", "quadrupole_coupling_size_MHz": 30.8, "highest_NQR_line_MHz": 15.4}, "Ga4": {"Vzz_1e21_V_per_m2": 6.93, "asymmetry": 0.06, "Vzz_axis": "at right angles to c", "isotope": "69Ga", "quadrupole_coupling_size_MHz": 28.7, "highest_NQR_line_MHz": 14.3}, "Ga5": {"Vzz_1e21_V_per_m2": 7.15, "asymmetry": 0.04, "Vzz_axis": "at right angles to c", "isotope": "69Ga", "quadrupole_coupling_size_MHz": 29.6, "highest_NQR_line_MHz": 14.8}}}, "structure": {"cell": {"a": 4.204, "c": 16.824}, "sites": [["Y", "1a", 0, 0, 0], ["Y", "2g", 0, 0, 0.255], ["Sc", "1b", 0, 0, 0.5], ["Ga", "1c", 0.5, 0.5, 0], ["Ga", "1d", 0.5, 0.5, 0.5], ["Ga", "2h", 0.5, 0.5, 0.2513], ["Ga", "4i", 0, 0.5, 0.1272], ["Ga", "4i", 0, 0.5, 0.3822]], "relaxed_in": "r²SCAN", "starting_structure": "a calculated one from the Alexandria database"}, "ground_state": {"method": "r²SCAN", "program": "dft", "energy_above_hull_meV_per_atom": 44, "magnetic_order": "none"}, "notes_on_the_results": {"notes": ["By Löwdin's projections, Ga1's p orbital along the axis of Vzz holds 0.55 electrons, and the two across it 0.72 each on average; Ga3's p orbital along the axis of Vzz holds 0.55 electrons, and the two across it 0.72 each on average; Ga5's p orbital along the axis of Vzz holds 0.57 electrons, and the two across it 0.74 each on average. These counts move charge from anions to cations, so they compare only between sites with like neighbours, and to about 0.03 electron. In our tests an imbalance of under 0.2 electron followed the gradient poorly.", "At Y1, Y2 and Sc, a coarser mesh of k-points may change the gradient by up to a quarter, or by 0.04 × 10²¹ V/m² where it is small."]}, "run_times": {"this_property": ["r²SCAN single point with electric field gradients (16 atoms, 676 k-points): 19 s on 16 vCPUs (Intel Xeon).", "r²SCAN single point with electric field gradients (16 atoms, 288 k-points): 21 s on 4 vCPUs (AMD EPYC).", "r²SCAN single point (16 atoms, 726 k-points): 35 s on 16 vCPUs (Intel Xeon).", "Together these used 16 vCPU-minutes."]}}